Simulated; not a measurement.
{"formula": "C3H5N9O3", "space_group": "P2_1", "property": "band gap", "method": {"name": "HSE06, without phonons or spin–orbit coupling, but for the values that name the coupling", "program": "dft", "known_error": "In our tests on crystals of molecules or rare-gas atoms, HSE06's gap was 2 to 4.6 eV narrower than our G₀W₀'s and 3.8 narrower than one measured band gap, though 0.3 above one edge of absorption."}, "notes": ["HSE06's band edges were sought on its k-mesh, at points where the ground state's bands lie at or near their edges, and where its own levels pointed to a narrower gap. So a place that symmetry doesn't fix is usually taken from those bands, and is only rough.", "Coordinates of k are in the reciprocal axes of the conventional cell."], "structure": {"cell": {"a": 6.232, "b": 4.868, "c": 12.835, "beta": 101.87}, "sites": [["C", "2a", 0.1464, 0, 0.2187], ["C", "2a", 0.2299, 0.2518, 0.4744], ["C", "2a", 0.3503, 0.0016, 0.176], ["H", "2a", 0.0128, 0.882, 0.9814], ["H", "2a", 0.0143, 0.1023, 0.1635], ["H", "2a", 0.0962, 0.791, 0.2324], ["H", "2a", 0.1473, 0.0948, 0.9295], ["H", "2a", 0.4267, 0.568, 0.1556], ["O", "2a", 0.0081, 0.0673, 0.9508], ["O", "2a", 0.2455, 0.4279, 0.6394], ["O", "2a", 0.4324, 0.0579, 0.6241], ["N", "2a", 0.0589, 0.3835, 0.3248], ["N", "2a", 0.0975, 0.4491, 0.4253], ["N", "2a", 0.1694, 0.1515, 0.3182], ["N", "2a", 0.2792, 0.0608, 0.4102], ["N", "2a", 0.309, 0.2449, 0.588], ["N", "2a", 0.3742, 0.364, 0.8883], ["N", "2a", 0.3718, 0.6299, 0.885], ["N", "2a", 0.453, 0.7813, 0.1492], ["N", "2a", 0.4577, 0.2214, 0.1544]], "relaxed_in": "r²SCAN+rVV10", "starting_structure": "a measured one from the Crystallography Open Database"}, "values": {"band_gap_eV": 4.77, "gap_type": "direct", "valence_top_at": "near k = (0, 0.43, 0)", "conduction_bottom_at": "near k = (0, 0.43, 0)", "least_direct_gap_eV": 4.77, "band_gap_with_spin_orbit_eV": 4.77}, "ground_state": {"method": "r²SCAN+rVV10", "program": "dft", "energy_above_hull_meV_per_atom": 467, "band_gap_eV": 3.56, "magnetic_order": "none"}, "notes_on_the_results": {"notes": ["The valence bands are as high at a point near k = (0, 0.25, 0.5), to within 0.01 eV.", "Spin–orbit coupling doesn't change the gap in r²SCAN on this structure, and so is taken not to change HSE06's."]}, "run_times": {"this_property": ["HSE06 single point with band energies (40 atoms, 12 k-points, bands at 12 k-points): 37 s on 16 vCPUs (AMD EPYC).", "r²SCAN single point (40 atoms, 32 k-points): 17 s on 4 vCPUs (AMD EPYC).", "r²SCAN single point (40 atoms, 96 k-points): 15 s on 16 vCPUs (AMD EPYC).", "r²SCAN single point with band energies, 3 runs (40 atoms, 32 k-points): from 11 s (bands at 17 k-points) to 30 s (bands at 90 k-points) on 16 vCPUs (AMD EPYC), summing to 70 s.", "r²SCAN+SOC single point with band energies (40 atoms, 32 k-points, with a search for the band edges over many further k-points): 1.8 min on 16 vCPUs (AMD EPYC).", "Together these used 62 vCPU-minutes.", "Of these, the runs added for a study of the band edges with spin–orbit coupling (methods run: r²SCAN, r²SCAN+SOC) used 52 vCPU-minutes.", "A calculation may also rest on runs that weren't added for it."]}}